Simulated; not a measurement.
{"formula": "C12H12Br2CdN2O2", "space_group": "P-1", "property": "infrared spectrum", "method": {"name": "r²SCAN+rVV10, from the harmonic vibrations at Γ and the Born charges, with the response to a field in r²SCAN", "program": "dft", "known_error": "In our tests of r²SCAN on 200 measured infrared and Raman lines of 41 crystals, half of the frequencies were within 1.6% and nine in ten within 7%, soft ones worst, but no intensity was compared with a measurement."}, "notes": ["By symmetry, the optical modes are 45Ag, seen in Raman spectra alone; and 45Au, seen in infrared spectra alone.", "Only a few kinds of bond are examined in naming a mode's motion, so it may also stretch others.", "The lines are at their harmonic, transverse frequencies. Stability away from Γ wasn't calculated. Intensities are areas, averaged over directions and for a mole of the formula as it's written. A relative one has the largest as 100, and is null where symmetry forbids the line. Only the main shares of the kinetic energy are given.", "Harmonic stretches of bonds to H lie several per cent above the real ones.", "The remaining notes are on the crystal's structure and ground state.", "The gap in r²SCAN+rVV10 is typically 20 to 30% too narrow, by our tests."], "structure": {"cell": {"a": 4.011, "b": 7.966, "c": 9.972, "alpha": 83.56, "beta": 83.28, "gamma": 84.32}, "sites": [["N", "2i", 0.0224, 0.2136, 0.7972], ["H", "2i", 0.0359, 0.6003, 0.0653], ["H", "2i", 0.0717, 0.909, 0.6873], ["H", "2i", 0.1689, 0.4154, 0.332], ["H", "2i", 0.1951, 0.5907, 0.7535], ["H", "2i", 0.3896, 0.6125, 0.1505], ["H", "2i", 0.3374, 0.7063, 0.5263], ["Cd", "1a", 0, 0, 0], ["C", "2i", 0.0242, 0.508, 0.7216], ["C", "2i", 0.1151, 0.6182, 0.1634], ["C", "2i", 0.1921, 0.2382, 0.6802], ["C", "2i", 0.264, 0.9472, 0.6072], ["C", "2i", 0.3555, 0.1132, 0.5914], ["C", "2i", 0.409, 0.8349, 0.5164], ["O", "2i", 0.2161, 0.4004, 0.6263], ["Br", "2i", 0.4208, 0.188, 0.1024]], "relaxed_in": "r²SCAN+rVV10", "starting_structure": "a measured one from the Crystallography Open Database"}, "values": {"infrared_active_lines": 45, "strongest_line_cm-1": 1636, "its_intensity_km_per_mol": 1106, "total_intensity_km_per_mol": 4117, "highest_polar_longitudinal_frequency_cm-1": 3199, "lines": [{"frequency_cm-1": 58, "symmetry": "Au", "relative_intensity": 0, "raman_active": false, "kinetic_energy": "O 30%, C 27%, Cd 23%"}, {"frequency_cm-1": 64, "symmetry": "Ag", "relative_intensity": null, "raman_active": true, "kinetic_energy": "C 44%, O 41%", "motion": "turns C₁₂H₁₂O₂N₂ groups"}, {"frequency_cm-1": 73, "symmetry": "Au", "relative_intensity": 3, "raman_active": false, "kinetic_energy": "Cd 41%, Br 27%, C 21%"}, {"frequency_cm-1": 77, "symmetry": "Ag", "relative_intensity": null, "raman_active": true, "kinetic_energy": "Br 90%"}, {"frequency_cm-1": 86, "symmetry": "Ag", "relative_intensity": null, "raman_active": true, "kinetic_energy": "Br 94%"}, {"frequency_cm-1": 89, "symmetry": "Au", "relative_intensity": 4, "raman_active": false, "kinetic_energy": "Cd 48%, C 26%, Br 17%"}, {"frequency_cm-1": 101, "symmetry": "Au", "relative_intensity": 0, "raman_active": false, "kinetic_energy": "C 69%", "motion": "bends C₁₂H₁₂O₂N₂ groups"}, {"frequency_cm-1": 115, "symmetry": "Au", "relative_intensity": 1, "raman_active": false, "kinetic_energy": "C 37%, Br 23%, Cd 15%"}, {"frequency_cm-1": 123, "symmetry": "Ag", "relative_intensity": null, "raman_active": true, "kinetic_energy": "Br 47%, C 30%"}, {"frequency_cm-1": 126, "symmetry": "Au", "relative_intensity": 7, "raman_active": false, "kinetic_energy": "Br 47%, Cd 28%, C 15%"}, {"frequency_cm-1": 133, "symmetry": "Ag", "relative_intensity": null, "raman_active": true, "kinetic_energy": "C 32%, O 29%, N 23%"}, {"frequency_cm-1": 139, "symmetry": "Ag", "relative_intensity": null, "raman_active": true, "kinetic_energy": "C 44%, Br 27%"}, {"frequency_cm-1": 141, "symmetry": "Au", "relative_intensity": 2, "raman_active": false, "kinetic_energy": "N 26%, O 23%, Br 18%", "motion": "bends C₁₂H₁₂O₂N₂ groups"}, {"frequency_cm-1": 161, "symmetry": "Au", "relative_intensity": 6, "raman_active": false, "kinetic_energy": "Cd 41%, Br 39%"}, {"frequency_cm-1": 163, "symmetry": "Ag", "relative_intensity": null, "raman_active": true, "kinetic_energy": "C 37%, Br 31%, N 17%", "motion": "bends C₁₂H₁₂O₂N₂ groups"}, {"frequency_cm-1": 168, "symmetry": "Au", "relative_intensity": 1, "raman_active": false, "kinetic_energy": "H 42%, C 42%", "motion": "bends C₁₂H₁₂O₂N₂ groups"}, {"frequency_cm-1": 177, "symmetry": "Ag", "relative_intensity": null, "raman_active": true, "kinetic_energy": "C 55%, H 42%"}, {"frequency_cm-1": 187, "symmetry": "Ag", "relative_intensity": null, "raman_active": true, "kinetic_energy": "C 62%, H 21%", "motion": "bends C₁₂H₁₂O₂N₂ groups"}, {"frequency_cm-1": 188, "symmetry": "Au", "relative_intensity": 0, "raman_active": false, "kinetic_energy": "C 53%", "motion": "bends C₁₂H₁₂O₂N₂ groups"}, {"frequency_cm-1": 218, "symmetry": "Ag", "relative_intensity": null, "raman_active": true, "kinetic_energy": "C 64%, O 18%", "motion": "bends C₁₂H₁₂O₂N₂ groups"}, {"frequency_cm-1": 259, "symmetry": "Ag", "relative_intensity": null, "raman_active": true, "kinetic_energy": "C 55%, N 27%", "motion": "bends C₁₂H₁₂O₂N₂ groups"}, {"frequency_cm-1": 263, "symmetry": "Au", "relative_intensity": 6, "raman_active": false, "kinetic_energy": "C 41%, N 32%, H 20%", "motion": "bends C₁₂H₁₂O₂N₂ groups"}, {"frequency_cm-1": 359, "symmetry": "Ag", "relative_intensity": null, "raman_active": true, "kinetic_energy": "C 53%, N 23%", "motion": "bends C₁₂H₁₂O₂N₂ groups"}, {"frequency_cm-1": 405, "symmetry": "Au", "relative_intensity": 6, "raman_active": false, "kinetic_energy": "C 56%, O 22%", "motion": "bends C₁₂H₁₂O₂N₂ groups"}, {"frequency_cm-1": 425, "symmetry": "Au", "relative_intensity": 0, "raman_active": false, "kinetic_energy": "C 73%, H 27%", "motion": "bends C₁₂H₁₂O₂N₂ groups"}, {"frequency_cm-1": 478, "symmetry": "Au", "relative_intensity": 1, "raman_active": false, "kinetic_energy": "C 75%", "motion": "bends C₁₂H₁₂O₂N₂ groups"}, {"frequency_cm-1": 500, "symmetry": "Ag", "relative_intensity": null, "raman_active": true, "kinetic_energy": "C 60%, O 16%", "motion": "bends C₁₂H₁₂O₂N₂ groups"}, {"frequency_cm-1": 520, "symmetry": "Au", "relative_intensity": 0, "raman_active": false, "kinetic_energy": "C 69%, H 19%", "motion": "bends C₁₂H₁₂O₂N₂ groups"}, {"frequency_cm-1": 642, "symmetry": "Ag", "relative_intensity": null, "raman_active": true, "kinetic_energy": "C 93%", "motion": "bends C₁₂H₁₂O₂N₂ groups"}, {"frequency_cm-1": 687, "symmetry": "Ag", "relative_intensity": null, "raman_active": true, "kinetic_energy": "C 81%", "motion": "bends C₁₂H₁₂O₂N₂ groups"}, {"frequency_cm-1": 699, "symmetry": "Au", "relative_intensity": 11, "raman_active": false, "kinetic_energy": "C 65%, H 25%", "motion": "bends C₁₂H₁₂O₂N₂ groups"}, {"frequency_cm-1": 736, "symmetry": "Ag", "relative_intensity": null, "raman_active": true, "kinetic_energy": "C 87%", "motion": "bends C₁₂H₁₂O₂N₂ groups"}, {"frequency_cm-1": 760, "symmetry": "Au", "relative_intensity": 3, "raman_active": false, "kinetic_energy": "C 46%, O 26%, N 19%", "motion": "bends C₁₂H₁₂O₂N₂ groups"}, {"frequency_cm-1": 761, "symmetry": "Ag", "relative_intensity": null, "raman_active": true, "kinetic_energy": "C 51%, N 21%, O 20%", "motion": "bends C₁₂H₁₂O₂N₂ groups"}, {"frequency_cm-1": 779, "symmetry": "Ag", "relative_intensity": null, "raman_active": true, "kinetic_energy": "C 82%", "motion": "bends C₁₂H₁₂O₂N₂ groups"}, {"frequency_cm-1": 842, "symmetry": "Ag", "relative_intensity": null, "raman_active": true, "kinetic_energy": "H 80%", "motion": "bends C₁₂H₁₂O₂N₂ groups"}, {"frequency_cm-1": 846, "symmetry": "Au", "relative_intensity": 0, "raman_active": false, "kinetic_energy": "H 82%", "motion": "bends C₁₂H₁₂O₂N₂ groups"}, {"frequency_cm-1": 875, "symmetry": "Ag", "relative_intensity": null, "raman_active": true, "kinetic_energy": "H 78%, C 21%", "motion": "bends C₁₂H₁₂O₂N₂ groups"}, {"frequency_cm-1": 884, "symmetry": "Au", "relative_intensity": 7, "raman_active": false, "kinetic_energy": "H 56%, C 44%", "motion": "bends C₁₂H₁₂O₂N₂ groups"}, {"frequency_cm-1": 923, "symmetry": "Au", "relative_intensity": 2, "raman_active": false, "kinetic_energy": "C 35%, N 31%, O 31%", "motion": "bends C₁₂H₁₂O₂N₂ groups"}, {"frequency_cm-1": 932, "symmetry": "Ag", "relative_intensity": null, "raman_active": true, "kinetic_energy": "C 36%, O 31%, N 30%", "motion": "stretches C–C symmetrically"}, {"frequency_cm-1": 948, "symmetry": "Ag", "relative_intensity": null, "raman_active": true, "kinetic_energy": "C 63%, O 24%"}, {"frequency_cm-1": 951, "symmetry": "Au", "relative_intensity": 34, "raman_active": false, "kinetic_energy": "C 59%, O 26%", "motion": "stretches C–O"}, {"frequency_cm-1": 994, "symmetry": "Au", "relative_intensity": 3, "raman_active": false, "kinetic_energy": "C 54%, N 26%"}, {"frequency_cm-1": 997, "symmetry": "Ag", "relative_intensity": null, "raman_active": true, "kinetic_energy": "C 44%, H 34%, N 16%"}, {"frequency_cm-1": 1002, "symmetry": "Ag", "relative_intensity": null, "raman_active": true, "kinetic_energy": "H 52%, C 34%", "motion": "bends C₁₂H₁₂O₂N₂ groups"}, {"frequency_cm-1": 1003, "symmetry": "Au", "relative_intensity": 2, "raman_active": false, "kinetic_energy": "H 66%, C 31%", "motion": "bends C₁₂H₁₂O₂N₂ groups"}, {"frequency_cm-1": 1012, "symmetry": "Ag", "relative_intensity": null, "raman_active": true, "kinetic_energy": "C 51%, H 28%"}, {"frequency_cm-1": 1013, "symmetry": "Au", "relative_intensity": 1, "raman_active": false, "kinetic_energy": "C 50%, H 32%"}, {"frequency_cm-1": 1042, "symmetry": "Au", "relative_intensity": 5, "raman_active": false, "kinetic_energy": "C 71%, H 26%", "motion": "bends C₁₂H₁₂O₂N₂ groups"}, {"frequency_cm-1": 1111, "symmetry": "Au", "relative_intensity": 14, "raman_active": false, "kinetic_energy": "H 48%, C 43%", "motion": "bends C₁₂H₁₂O₂N₂ groups"}, {"frequency_cm-1": 1111, "symmetry": "Au", "relative_intensity": 29, "raman_active": false, "kinetic_energy": "C 46%, H 42%", "motion": "bends C₁₂H₁₂O₂N₂ groups"}, {"frequency_cm-1": 1112, "symmetry": "Ag", "relative_intensity": null, "raman_active": true, "kinetic_energy": "C 63%, H 18%"}, {"frequency_cm-1": 1114, "symmetry": "Ag", "relative_intensity": null, "raman_active": true, "kinetic_energy": "H 48%, C 43%", "motion": "bends C₁₂H₁₂O₂N₂ groups"}, {"frequency_cm-1": 1147, "symmetry": "Au", "relative_intensity": 3, "raman_active": false, "kinetic_energy": "H 66%, C 30%", "motion": "bends C₁₂H₁₂O₂N₂ groups"}, {"frequency_cm-1": 1210, "symmetry": "Ag", "relative_intensity": null, "raman_active": true, "kinetic_energy": "H 87%", "motion": "bends C₁₂H₁₂O₂N₂ groups"}, {"frequency_cm-1": 1214, "symmetry": "Au", "relative_intensity": 1, "raman_active": false, "kinetic_energy": "H 87%", "motion": "bends C₁₂H₁₂O₂N₂ groups"}, {"frequency_cm-1": 1216, "symmetry": "Ag", "relative_intensity": null, "raman_active": true, "kinetic_energy": "H 88%", "motion": "bends C₁₂H₁₂O₂N₂ groups"}, {"frequency_cm-1": 1257, "symmetry": "Au", "relative_intensity": 3, "raman_active": false, "kinetic_energy": "H 88%", "motion": "bends C₁₂H₁₂O₂N₂ groups"}, {"frequency_cm-1": 1259, "symmetry": "Ag", "relative_intensity": null, "raman_active": true, "kinetic_energy": "H 93%", "motion": "bends C₁₂H₁₂O₂N₂ groups"}, {"frequency_cm-1": 1269, "symmetry": "Au", "relative_intensity": 27, "raman_active": false, "kinetic_energy": "H 51%, C 44%", "motion": "bends C₁₂H₁₂O₂N₂ groups"}, {"frequency_cm-1": 1273, "symmetry": "Ag", "relative_intensity": null, "raman_active": true, "kinetic_energy": "C 52%, H 42%"}, {"frequency_cm-1": 1339, "symmetry": "Ag", "relative_intensity": null, "raman_active": true, "kinetic_energy": "H 75%, C 24%", "motion": "bends C₁₂H₁₂O₂N₂ groups"}, {"frequency_cm-1": 1344, "symmetry": "Au", "relative_intensity": 16, "raman_active": false, "kinetic_energy": "H 52%, C 44%"}, {"frequency_cm-1": 1356, "symmetry": "Ag", "relative_intensity": null, "raman_active": true, "kinetic_energy": "H 63%, C 32%", "motion": "bends C₁₂H₁₂O₂N₂ groups"}, {"frequency_cm-1": 1369, "symmetry": "Au", "relative_intensity": 5, "raman_active": false, "kinetic_energy": "C 53%, H 42%"}, {"frequency_cm-1": 1390, "symmetry": "Ag", "relative_intensity": null, "raman_active": true, "kinetic_energy": "C 50%, H 42%"}, {"frequency_cm-1": 1393, "symmetry": "Au", "relative_intensity": 20, "raman_active": false, "kinetic_energy": "C 71%, H 25%"}, {"frequency_cm-1": 1435, "symmetry": "Au", "relative_intensity": 10, "raman_active": false, "kinetic_energy": "C 69%, H 30%", "motion": "stretches C–C"}, {"frequency_cm-1": 1470, "symmetry": "Ag", "relative_intensity": null, "raman_active": true, "kinetic_energy": "H 91%", "motion": "bends C₁₂H₁₂O₂N₂ groups"}, {"frequency_cm-1": 1474, "symmetry": "Au", "relative_intensity": 1, "raman_active": false, "kinetic_energy": "H 91%", "motion": "bends C₁₂H₁₂O₂N₂ groups"}, {"frequency_cm-1": 1512, "symmetry": "Ag", "relative_intensity": null, "raman_active": true, "kinetic_energy": "H 92%", "motion": "bends C₁₂H₁₂O₂N₂ groups"}, {"frequency_cm-1": 1513, "symmetry": "Au", "relative_intensity": 2, "raman_active": false, "kinetic_energy": "H 92%", "motion": "bends C₁₂H₁₂O₂N₂ groups"}, {"frequency_cm-1": 1537, "symmetry": "Au", "relative_intensity": 9, "raman_active": false, "kinetic_energy": "C 62%, H 35%", "motion": "stretches C–C"}, {"frequency_cm-1": 1588, "symmetry": "Ag", "relative_intensity": null, "raman_active": true, "kinetic_energy": "C 88%", "motion": "stretches C–C"}, {"frequency_cm-1": 1636, "symmetry": "Au", "relative_intensity": 100, "raman_active": false, "kinetic_energy": "C 67%, N 29%", "motion": "stretches C–N"}, {"frequency_cm-1": 1646, "symmetry": "Ag", "relative_intensity": null, "raman_active": true, "kinetic_energy": "C 86%", "motion": "stretches C–C antisymmetrically"}, {"frequency_cm-1": 1648, "symmetry": "Ag", "relative_intensity": null, "raman_active": true, "kinetic_energy": "C 73%, N 22%", "motion": "stretches C–N"}, {"frequency_cm-1": 3045, "symmetry": "Ag", "relative_intensity": null, "raman_active": true, "kinetic_energy": "H 95%", "motion": "stretches C–H symmetrically"}, {"frequency_cm-1": 3045, "symmetry": "Au", "relative_intensity": 7, "raman_active": false, "kinetic_energy": "H 95%", "motion": "stretches C–H symmetrically"}, {"frequency_cm-1": 3051, "symmetry": "Ag", "relative_intensity": null, "raman_active": true, "kinetic_energy": "H 95%", "motion": "stretches C–H symmetrically"}, {"frequency_cm-1": 3052, "symmetry": "Au", "relative_intensity": 9, "raman_active": false, "kinetic_energy": "H 95%", "motion": "stretches C–H symmetrically"}, {"frequency_cm-1": 3089, "symmetry": "Au", "relative_intensity": 0, "raman_active": false, "kinetic_energy": "H 90%", "motion": "stretches C–H antisymmetrically"}, {"frequency_cm-1": 3090, "symmetry": "Ag", "relative_intensity": null, "raman_active": true, "kinetic_energy": "H 90%", "motion": "stretches C–H antisymmetrically"}, {"frequency_cm-1": 3110, "symmetry": "Ag", "relative_intensity": null, "raman_active": true, "kinetic_energy": "H 90%", "motion": "stretches C–H antisymmetrically"}, {"frequency_cm-1": 3111, "symmetry": "Au", "relative_intensity": 3, "raman_active": false, "kinetic_energy": "H 90%", "motion": "stretches C–H antisymmetrically"}, {"frequency_cm-1": 3174, "symmetry": "Au", "relative_intensity": 5, "raman_active": false, "kinetic_energy": "H 92%", "motion": "stretches C–H"}, {"frequency_cm-1": 3175, "symmetry": "Ag", "relative_intensity": null, "raman_active": true, "kinetic_energy": "H 92%", "motion": "stretches C–H"}, {"frequency_cm-1": 3199, "symmetry": "Au", "relative_intensity": 0, "raman_active": false, "kinetic_energy": "H 92%", "motion": "stretches C–H"}, {"frequency_cm-1": 3200, "symmetry": "Ag", "relative_intensity": null, "raman_active": true, "kinetic_energy": "H 92%", "motion": "stretches C–H"}]}, "ground_state": {"method": "r²SCAN+rVV10", "program": "dft", "energy_above_hull_meV_per_atom": 217, "magnetic_order": "none"}, "notes_on_the_results": {"notes": ["The Born charges, as means over directions and each element's atoms, are −1.17 for N, 0.06 for H, 2.46 for Cd, 0.32 for C, −1.20 for O and −1.15 for Br. A line's dipole needn't follow from the mean Born charges, since their principal values run from −1.86 to −0.64 for N, from 1.93 to 2.96 for Cd, from −0.56 to 2.21 for C, from −2.08 to −0.28 for O and from −1.47 to −0.74 for Br."]}, "run_times": {"this_property": ["r²SCAN+rVV10 finite-difference Γ-point phonons with their ground state (31 atoms, 56 k-points): 12 min on 16 vCPUs (Intel Xeon).", "r²SCAN DFPT permittivity and Born charges with their ground state (31 atoms, 56 k-points, further k-points of its own for the field's response): 19 s on 16 vCPUs (AMD EPYC).", "Together these used 3.2 vCPU-hours."]}}